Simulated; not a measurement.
{"series": "cyclo[C(CH3)(SiI)CHCHCHCH]* → (MeCp)* + SiI* (MeCp is methylcyclopentadienyl, C6H7), on the clean faces of conductors", "what_changes": "the face", "about": "These values are gathered from the members' own records, and the series may have further members that aren't given here. A pair of members is compared in the methods that have both. The methods disagree on it if two put it in opposite orders, each by more than any stated margin, and it's otherwise too close to tell if one is within that margin. Signs are counted likewise. A percentage is null where the mean size is within the margin. Agreement between methods doesn't show that they're right.", "quantities": [{"quantity": "the reaction's energy, in eV", "methods_and_checks": ["Plane-wave PAW DFT. rev-vdW-DF2 made the structures and vibrations, from starts that learned potentials proposed, and r²SCAN+rVV10, optB88-vdW and RPBE are single points on those structures. optB88-vdW is close kin to rev-vdW-DF2, so their agreement shows little, and RPBE has no dispersion, so it binds large fragments too weakly. A star marks what is adsorbed. Each fragment is alone in its cell on a clean face, where a film that grows is crowded and rough. Energies are electronic, with no zero-point energy unless they say so. Against 9 binding energies of H, O and small molecules on Ru, Rh and Ir, derived from measurements, the mean absolute error was 0.33 eV (29% of the mean size) in rev-vdW-DF2, 0.49 (43%) in r²SCAN+rVV10, 0.33 (29%) in optB88-vdW and 0.29 (25%) in RPBE. In rev-vdW-DF2, all of them were too strong. RPBE's error is mostly that of NH₃ and two alkanes, which it binds too weakly or not at all. In rev-vdW-DF2, 7 differences between them of over 0.2 eV (0.61 on average) were 25% off, and 100% had the right sign. So rev-vdW-DF2 missed our pass mark (0.2 eV and 25%, with differences under 50% off and 85% right in sign). Trends between faces are barely tested. No measured case had a halogen, a precursor or a large ligand, or was on Mo or a compound."], "members": [{"member": "HfSi(210)", "rev-vdW-DF2": -0.44, "r²SCAN+rVV10": -0.33, "optB88-vdW": -0.43, "RPBE": -0.35}, {"member": "PtSi(011)", "rev-vdW-DF2": -0.02, "r²SCAN+rVV10": 0.01, "optB88-vdW": -0.03, "RPBE": -0.32}, {"member": "ScSi(010)", "rev-vdW-DF2": -3.13, "r²SCAN+rVV10": -3.31, "optB88-vdW": -3.16, "RPBE": -3.29}, {"member": "ZrSi₂(021)", "rev-vdW-DF2": -0.77, "r²SCAN+rVV10": -0.8, "optB88-vdW": -0.77, "RPBE": -1.01}], "agreement": {"margin": 0.05, "all methods but RPBE": {"on_each_member's_sign": {"agree": 3, "disagree": 0, "too_close_to_tell": 1}, "on_each_pair's_order": {"agree": 6, "disagree": 0}}, "all methods": {"on_each_member's_sign": {"agree": 3, "disagree": 0, "too_close_to_tell": 1}, "on_each_pair's_order": {"agree": 5, "disagree": 0, "too_close_to_tell": 1}}, "r²SCAN+rVV10 against rev-vdW-DF2": {"on_each_member's_sign": {"agree": 3, "disagree": 0, "too_close_to_tell": 1}, "on_each_pair's_order": {"agree": 6, "disagree": 0}, "mean_difference": -0.0175, "mean_absolute_difference_as_percent_of_the_mean_size": 8.0, "mean_absolute_difference_in_changes_between_members_as_percent_of_their_mean_size": 9.6}, "optB88-vdW against rev-vdW-DF2": {"on_each_member's_sign": {"agree": 3, "disagree": 0, "too_close_to_tell": 1}, "on_each_pair's_order": {"agree": 6, "disagree": 0}, "mean_difference": -0.0075, "mean_absolute_difference_as_percent_of_the_mean_size": 1.1, "mean_absolute_difference_in_changes_between_members_as_percent_of_their_mean_size": 1.3}, "RPBE against rev-vdW-DF2": {"on_each_member's_sign": {"agree": 3, "disagree": 0, "too_close_to_tell": 1}, "on_each_pair's_order": {"agree": 5, "disagree": 0, "too_close_to_tell": 1}, "mean_difference": -0.153, "mean_absolute_difference_as_percent_of_the_mean_size": 18.1, "mean_absolute_difference_in_changes_between_members_as_percent_of_their_mean_size": 12.9}}}, {"quantity": "the barrier, as the rise from the reactants to the highest of them, the top and the products, in eV", "methods_and_checks": ["Plane-wave PAW DFT. rev-vdW-DF2 made the structures and vibrations, from starts that learned potentials proposed, and r²SCAN+rVV10, optB88-vdW and RPBE are single points on those structures. optB88-vdW is close kin to rev-vdW-DF2, so their agreement shows little, and RPBE has no dispersion, so it binds large fragments too weakly. A star marks what is adsorbed. Each fragment is alone in its cell on a clean face, where a film that grows is crowded and rough. Energies are electronic, with no zero-point energy unless they say so. Against 15 barriers of small molecules on Ru, Rh, Ir and NiAl, derived from measurements (three are those of functionals that match molecular beams, one of them RPBE), the mean absolute error was 0.41 eV (46% of the mean size) in rev-vdW-DF2, 0.50 (55%) in r²SCAN+rVV10, 0.35 (39%) in optB88-vdW and 0.16 (18%) in RPBE. On average rev-vdW-DF2 put the 7 from the gas 0.56 eV (77%) too low, the 5 splittings on the surface 0.29 eV (31%) too low and the 3 recombinations 0.28 eV (22%) too high. In rev-vdW-DF2, 29 differences between them of over 0.2 eV (0.87 on average) were 58% off, and 86% had the right sign. So rev-vdW-DF2 missed our pass mark (0.2 eV and 25%, with differences under 50% off and 85% right in sign). RPBE met it. Trends between faces are barely tested. No measured case had a halogen, a precursor or a large ligand, or was on Mo or a silicide."], "members": [{"member": "HfSi(210)", "rev-vdW-DF2": 0.57, "r²SCAN+rVV10": 0.67, "optB88-vdW": 0.55, "RPBE": 0.55}, {"member": "PtSi(011)", "note": "The saddle's mode hardly changes the reacting C–Si distance, so it's mainly another motion, such as a turn, a slide or an approach to the slab. Further bonds part past its top.", "rev-vdW-DF2": 0.9, "r²SCAN+rVV10": 0.99, "optB88-vdW": 0.84, "RPBE": 0.76}, {"member": "ScSi(010)", "note": "On the lowest proposed path DFT couldn't converge this step's saddle, so the barrier is only an estimate, which may be too high or too low. Further bonds part past its top. ", "rev-vdW-DF2": 0.84, "r²SCAN+rVV10": 0.93, "optB88-vdW": 0.81, "RPBE": 0.83}, {"member": "ZrSi₂(021)", "rev-vdW-DF2": 0.23, "r²SCAN+rVV10": 0.34, "optB88-vdW": 0.18, "RPBE": 0.17}], "agreement": {"margin": 0.05, "all methods but RPBE": {"on_each_member's_sign": {"agree": 4, "disagree": 0}, "on_each_pair's_order": {"agree": 5, "disagree": 0, "too_close_to_tell": 1}}, "all methods": {"on_each_member's_sign": {"agree": 4, "disagree": 0}, "on_each_pair's_order": {"agree": 5, "disagree": 1}}, "r²SCAN+rVV10 against rev-vdW-DF2": {"on_each_member's_sign": {"agree": 4, "disagree": 0}, "on_each_pair's_order": {"agree": 6, "disagree": 0}, "mean_difference": 0.0975, "mean_absolute_difference_as_percent_of_the_mean_size": 15.4, "mean_absolute_difference_in_changes_between_members_as_percent_of_their_mean_size": 3.1}, "optB88-vdW against rev-vdW-DF2": {"on_each_member's_sign": {"agree": 4, "disagree": 0}, "on_each_pair's_order": {"agree": 5, "disagree": 0, "too_close_to_tell": 1}, "mean_difference": -0.04, "mean_absolute_difference_as_percent_of_the_mean_size": 6.3, "mean_absolute_difference_in_changes_between_members_as_percent_of_their_mean_size": 6.1}, "RPBE against rev-vdW-DF2": {"on_each_member's_sign": {"agree": 4, "disagree": 0}, "on_each_pair's_order": {"agree": 5, "disagree": 1}, "mean_difference": -0.0575, "mean_absolute_difference_as_percent_of_the_mean_size": 9.1, "mean_absolute_difference_in_changes_between_members_as_percent_of_their_mean_size": 18.9}}}]}